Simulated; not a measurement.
{"material": "amorphous SiO₂/largely crystalline HfO₂ with an oxide layer of 50% Ga and 50% Sn", "family": "dipole layers between amorphous silica and largely crystalline hafnia", "design": {"dopant": "Sn", "codopant": "Ga", "share": 50}, "added_cations_1e14_per_cm2": {"Ga": 3.63, "Sn": 3.63}, "method": "Learned potentials made this structure. NEP89 quenched the two films, and PET-MAD relaxed them, and then, with every mass set to 25 u, melted the middle of the stack at 5000 K, held it at 3200 K for 4.5 ps, cooled it to 1400 K in 9 ps and then to 100 K, and relaxed it. r²SCAN at 500 eV (PAW, Γ point, dipole correction) then relaxed it for up to 12 steps, towards 0.12 eV/Å. Atoms tagged 0 stayed where the potentials put them, and those tagged 2 moved as one body. The undoped stacks' and crystalline oxides' values were calculated beforehand in the DFT code, with the same PAW files. A threshold shift is the vacuum step of a blank, which is the same stack with a layer of HfO₂, less this stack's.", "check_against_measurements": "This method missed its check: for six elements, differences between mean shifts were 0.32 V off, where 0.25 was allowed and predicting no change gives 0.44. That supports a large change's direction, and not its size. The other quantities are unchecked. No measured shift was compared for Ga. No measured shift was compared for Sn.", "limits": "There is no silicon channel, gate metal or fixed charge, and the layer was put at the interface by hand. The potentials have no explicit long-range electrostatics. PET-MAD's energies favour large dipoles more than r²SCAN's do, so it probably exaggerates differences between layers. The slab's free faces can set its gap. The melt's height is fixed by an assumed volume for each oxide, which the added thickness mostly repeats.", "note": "This is one small glass. Its step scatters from glass to glass by 0.6 to 1.2 V, depending on the layer, so only the mean of many is a prediction. A state's shares are as the DFT code divides it among the atoms, and another division would give other shares.", "zero_of_the_shifts": "The blank only adds HfO₂ to HfO₂, which should shift nothing, yet its vacuum step lies 0.26 ± 0.05 V from that of the stack with no layer, for an unknown cause. So the zero of these shifts is unsure by about that much, and those from the blank were mostly more negative than the measured ones.", "threshold_shift_of_all_cells_V": {"mean": 0.035, "standard_error": 0.071, "cells": 122, "mean_from_the_stack_with_no_layer": 0.296}, "r2SCAN": {"vacuum_step_hafnia_less_silica_eV": -1.977, "slab_gap_eV": 3.798, "highest_filled_state_shares": {"O": 0.93, "Si": 0.01, "Hf": 0.04, "Ga": 0.0, "Sn": 0.01}, "lowest_empty_state_shares": {"O": 0.57, "Si": 0.02, "Hf": 0.19, "Ga": 0.04, "Sn": 0.19}, "threshold_shift_V": 0.832, "largest_force_left_eV_per_angstrom": 0.462, "dopants": {"Ga": {"effective_coordination_number": 4.62, "oxygen_bond_angstrom": 1.906, "share_of_its_oxygens_on_Si": 0.12, "share_of_its_oxygens_on_Hf": 0.82}, "Sn": {"effective_coordination_number": 5.31, "oxygen_bond_angstrom": 2.04, "share_of_its_oxygens_on_Si": 0.41, "share_of_its_oxygens_on_Hf": 0.64}}, "Si_O_Si_bridges": 41, "oxygens_on_one_Si": 14, "O_O_bonds": 0}, "structure_from_the_learned_potentials": {"cell_angstrom": [10.5, 10.5, 29.0], "elements": "O O O O O O O O O Si O O Si Si O Si Si Si O O O O O O O Si O O O O O Si O O O O O O O O O O Si Si Si O Si O O O Si O O O Si Si O O Si Si Si O Si O Si Si O O Si O Si Si O Hf O O Hf Hf Hf O O Hf Hf O O O O Hf O O O O Hf Hf Hf Hf Hf O O O O Hf Hf O O O Hf O Hf O O O Hf Hf O O Hf O O Hf O Hf O O O Hf Hf O O O O O O Hf O O O O O O O O O O Ga Sn Ga Sn O O Sn Ga O O O O Ga O O O O O O O O Sn", "tags": "0110111011010100010100100010011100100001110011011111110100010000010011112111221212211112112211111122211222221222112122222212122111112212221211111111111111111111111111", "positions_angstrom": [[2.528, 2.356, 7.974], [3.179, 5.185, 13.461], [9.041, 8.407, 10.667], [9.384, 2.866, 5.701], [4.559, 3.066, 14.452], [0.775, 4.181, 11.744], [0.655, 9.692, 13.396], [5.701, 1.542, 8.359], [5.098, 1.596, 10.815], [1.601, 7.717, 10.153], [9.777, 0.232, 5.97], [0.647, 6.598, 10.804], [1.121, 2.605, 8.748], [10.228, 0.376, 12.776], [4.651, 5.591, 5.431], [5.046, 5.304, 8.585], [5.757, 1.38, 6.746], [9.911, 9.604, 10.016], [10.267, 6.33, 7.786], [4.917, 8.837, 18.479], [6.161, 8.542, 8.088], [0.676, 4.146, 8.591], [9.791, 0.254, 11.18], [8.3, 8.687, 6.419], [2.06, 7.514, 8.572], [2.782, 2.344, 6.355], [3.328, 10.359, 12.151], [6.246, 7.569, 5.646], [6.214, 5.723, 7.553], [0.953, 9.188, 10.046], [2.749, 7.82, 11.268], [10.25, 5.379, 11.398], [2.756, 3.814, 5.667], [6.211, 10.37, 6.272], [7.331, 2.257, 10.385], [10.495, 1.789, 7.906], [9.468, 9.701, 8.425], [2.093, 6.323, 6.262], [4.251, 1.66, 6.133], [4.652, 9.138, 10.215], [1.303, 2.135, 10.264], [6.694, 7.588, 10.539], [6.706, 8.83, 6.592], [8.045, 3.649, 6.287], [3.852, 8.948, 11.633], [8.884, 0.483, 13.706], [3.29, 5.213, 6.25], [7.501, 8.495, 12.897], [0.518, 1.787, 12.799], [4.692, 6.636, 9.393], [3.228, 4.036, 14.615], [5.486, 4.029, 9.475], [7.11, 10.171, 10.958], [4.659, 8.198, 12.85], [1.117, 7.121, 7.3], [6.669, 1.141, 11.406], [1.428, 1.684, 5.706], [7.371, 4.934, 5.459], [9.78, 4.975, 8.553], [1.407, 2.695, 11.799], [6.162, 5.963, 5.948], [6.855, 2.518, 6.311], [9.676, 9.382, 6.854], [8.59, 4.231, 7.727], [10.389, 1.69, 6.274], [5.55, 8.007, 9.492], [3.717, 4.89, 7.78], [0.492, 8.458, 6.609], [7.598, 8.654, 11.326], [9.28, 5.084, 10.099], [5.862, 2.484, 9.648], [9.234, 5.598, 14.401], [3.57, 9.268, 23.569], [5.271, 1.806, 15.937], [5.67, 3.392, 17.477], [5.306, 5.988, 17.81], [1.821, 2.868, 23.139], [1.821, 8.117, 23.136], [1.647, 7.035, 19.404], [7.073, 6.828, 23.505], [3.464, 4.904, 15.981], [3.57, 5.453, 22.038], [5.321, 8.116, 23.137], [10.36, 0.149, 19.953], [2.379, 10.33, 16.197], [3.544, 1.862, 17.059], [0.063, 0.512, 16.046], [0.074, 0.203, 22.038], [0.129, 5.626, 19.934], [9.877, 2.952, 17.107], [0.069, 4.018, 23.562], [5.32, 9.583, 21.749], [2.149, 2.262, 19.606], [5.647, 2.015, 19.298], [5.481, 7.087, 19.345], [0.27, 9.709, 18.056], [3.983, 4.562, 17.867], [7.021, 5.778, 19.984], [0.072, 6.829, 23.505], [3.572, 1.578, 23.511], [1.822, 4.332, 21.747], [3.533, 10.253, 17.943], [1.5, 1.962, 16.468], [8.823, 9.587, 21.745], [1.823, 1.606, 21.557], [8.824, 6.858, 21.551], [8.821, 2.866, 23.132], [0.072, 9.27, 23.563], [8.749, 6.682, 19.4], [7.068, 4.016, 23.558], [5.318, 1.604, 21.551], [7.072, 1.577, 23.502], [8.004, 3.745, 16.91], [6.977, 8.067, 14.699], [5.321, 6.855, 21.553], [5.608, 0.634, 17.748], [5.319, 2.867, 23.132], [8.82, 4.335, 21.744], [8.826, 1.607, 21.549], [0.07, 5.452, 22.037], [1.824, 6.854, 21.554], [7.071, 0.2, 22.036], [7.039, 0.423, 19.892], [3.571, 4.019, 23.564], [8.971, 5.282, 17.949], [7.07, 5.452, 22.037], [3.571, 0.201, 22.042], [0.093, 2.895, 19.697], [1.877, 3.553, 17.974], [4.652, 0.429, 14.734], [2.149, 8.826, 18.605], [7.557, 2.813, 18.953], [1.824, 9.581, 21.745], [8.822, 8.119, 23.133], [1.549, 0.874, 18.303], [3.571, 6.827, 23.509], [0.071, 1.577, 23.508], [5.318, 4.333, 21.742], [3.654, 0.674, 19.797], [7.072, 9.268, 23.562], [10.262, 8.051, 19.115], [3.978, 3.248, 19.558], [1.375, 6.035, 17.699], [7.271, 9.531, 16.07], [0.15, 4.326, 18.358], [4.272, 1.396, 12.974], [6.937, 9.771, 18.203], [8.619, 0.497, 15.667], [2.93, 2.712, 12.336], [5.46, 6.955, 15.126], [9.015, 1.568, 19.476], [0.96, 6.773, 16.072], [2.258, 7.701, 15.031], [6.33, 1.39, 12.943], [8.748, 0.133, 17.866], [0.199, 8.46, 16.369], [1.281, 9.391, 15.058], [7.366, 8.073, 18.839], [1.974, 3.047, 14.917], [8.301, 4.443, 15.089], [3.498, 6.047, 19.687], [8.519, 6.961, 14.927], [0.216, 5.531, 15.038], [7.358, 1.974, 15.99], [9.357, 5.617, 12.748], [3.815, 6.915, 14.099]]}, "structure_after_r2SCAN": {"cell_angstrom": [10.5, 10.5, 29.0], "elements": "O O O O O O O O O Si O O Si Si O Si Si Si O O O O O O O Si O O O O O Si O O O O O O O O O O Si Si Si O Si O O O Si O O O Si Si O O Si Si Si O Si O Si Si O O Si O Si Si O Hf O O Hf Hf Hf O O Hf Hf O O O O Hf O O O O Hf Hf Hf Hf Hf O O O O Hf Hf O O O Hf O Hf O O O Hf Hf O O Hf O O Hf O Hf O O O Hf Hf O O O O O O Hf O O O O O O O O O O Ga Sn Ga Sn O O Sn Ga O O O O Ga O O O O O O O O Sn", "tags": "0110111011010100010100100010011100100001110011011111110100010000010011112111221212211112112211111122211222221222112122222212122111112212221211111111111111111111111111", "positions_angstrom": [[2.528, 2.356, 7.974], [3.4, 5.451, 12.946], [9.12, 8.422, 10.617], [9.384, 2.866, 5.701], [4.728, 3.328, 14.015], [0.776, 4.259, 11.735], [0.738, 9.769, 13.176], [5.701, 1.542, 8.359], [5.183, 1.63, 10.803], [1.659, 7.796, 10.136], [9.777, 0.232, 5.97], [0.719, 6.663, 10.751], [1.121, 2.605, 8.748], [10.282, 0.456, 12.652], [4.651, 5.591, 5.431], [5.046, 5.304, 8.585], [5.757, 1.38, 6.746], [9.961, 9.642, 9.976], [10.267, 6.33, 7.786], [5.149, 9.297, 18.141], [6.161, 8.542, 8.088], [0.676, 4.146, 8.591], [9.8, 0.34, 11.081], [8.3, 8.687, 6.419], [2.06, 7.514, 8.572], [2.782, 2.344, 6.355], [3.363, 10.479, 12.11], [6.246, 7.569, 5.646], [6.214, 5.723, 7.553], [1.01, 9.268, 10.008], [2.787, 7.943, 11.265], [10.304, 5.495, 11.366], [2.756, 3.814, 5.667], [6.211, 10.37, 6.272], [7.402, 2.28, 10.301], [10.495, 1.789, 7.906], [9.468, 9.701, 8.425], [2.093, 6.323, 6.262], [4.251, 1.66, 6.133], [4.664, 9.203, 10.127], [1.311, 2.161, 10.264], [6.72, 7.609, 10.493], [6.706, 8.83, 6.592], [8.045, 3.649, 6.287], [3.901, 9.073, 11.564], [8.949, 0.525, 13.584], [3.29, 5.213, 6.25], [7.635, 8.574, 12.786], [0.567, 1.868, 12.766], [4.695, 6.638, 9.402], [3.372, 4.277, 14.07], [5.504, 4.04, 9.48], [7.168, 10.188, 10.819], [4.821, 8.389, 12.714], [1.117, 7.121, 7.3], [6.795, 1.15, 11.334], [1.428, 1.684, 5.706], [7.371, 4.934, 5.459], [9.78, 4.975, 8.553], [1.43, 2.791, 11.758], [6.162, 5.963, 5.948], [6.855, 2.518, 6.311], [9.676, 9.382, 6.854], [8.59, 4.231, 7.727], [10.389, 1.69, 6.274], [5.545, 8.017, 9.474], [3.717, 4.89, 7.78], [0.492, 8.458, 6.609], [7.659, 8.68, 11.219], [9.306, 5.145, 10.105], [5.918, 2.509, 9.61], [9.45, 5.926, 14.375], [3.782, 9.748, 23.197], [5.416, 2.254, 15.64], [5.809, 3.872, 17.094], [5.406, 6.425, 17.451], [2.033, 3.347, 22.767], [2.034, 8.596, 22.764], [1.916, 7.512, 19.068], [7.285, 7.307, 23.133], [3.69, 5.257, 15.408], [3.782, 5.932, 21.666], [5.533, 8.595, 22.765], [10.551, 0.606, 19.579], [2.459, 10.7, 15.936], [3.648, 2.352, 16.707], [0.166, 0.938, 15.806], [0.287, 0.682, 21.666], [0.4, 6.067, 19.509], [9.709, 3.14, 17.195], [0.281, 4.497, 23.19], [5.532, 10.062, 21.377], [2.294, 2.749, 19.254], [5.732, 2.488, 19.009], [5.675, 7.492, 18.997], [0.511, 10.151, 17.687], [3.952, 5.136, 17.449], [7.224, 6.218, 19.608], [0.284, 7.308, 23.133], [3.784, 2.057, 23.139], [2.034, 4.811, 21.375], [3.732, 10.711, 17.608], [1.649, 2.346, 16.125], [9.035, 10.066, 21.373], [2.035, 2.085, 21.185], [9.036, 7.337, 21.179], [9.033, 3.345, 22.76], [0.284, 9.749, 23.191], [8.962, 7.153, 19.036], [7.28, 4.496, 23.186], [5.53, 2.083, 21.179], [7.284, 2.056, 23.13], [7.892, 4.165, 16.775], [7.234, 8.35, 14.623], [5.533, 7.334, 21.181], [5.728, 1.139, 17.446], [5.531, 3.346, 22.76], [9.032, 4.814, 21.372], [9.039, 2.086, 21.177], [0.283, 5.931, 21.665], [2.036, 7.333, 21.182], [7.283, 0.68, 21.664], [7.159, 0.841, 19.542], [3.783, 4.498, 23.192], [9.132, 5.665, 17.658], [7.282, 5.931, 21.665], [3.783, 0.68, 21.67], [0.283, 3.321, 19.557], [1.816, 4.012, 17.558], [4.686, 0.734, 14.669], [2.389, 9.343, 18.38], [7.623, 3.27, 18.814], [2.036, 10.06, 21.373], [9.034, 8.598, 22.761], [1.745, 1.338, 17.982], [3.783, 7.306, 23.137], [0.284, 2.056, 23.136], [5.531, 4.812, 21.37], [3.86, 1.19, 19.446], [7.284, 9.747, 23.19], [10.519, 8.446, 18.716], [4.055, 3.791, 19.113], [2.294, 6.569, 17.341], [7.331, 9.926, 15.901], [0.115, 4.59, 18.188], [4.384, 1.518, 12.811], [7.031, 10.186, 17.926], [8.715, 0.874, 15.497], [2.984, 2.854, 12.227], [5.814, 7.093, 14.879], [9.195, 2.017, 19.056], [1.362, 7.078, 15.822], [2.591, 7.969, 14.711], [6.466, 1.37, 12.872], [8.895, 0.47, 17.592], [0.557, 8.75, 16.111], [1.597, 9.602, 14.737], [7.564, 8.481, 18.495], [2.092, 3.415, 14.569], [8.466, 4.798, 14.999], [3.755, 6.527, 19.464], [8.822, 7.325, 14.922], [0.439, 5.784, 15.009], [7.49, 2.391, 15.72], [9.507, 5.886, 12.73], [4.132, 6.992, 13.922]]}, "run_times": ["melt and quench of 2 cells with the learned potential PET-MAD, 64 runs (166 atoms): 2,485 to 5,979 s each on 4 vCPUs (AMD EPYC, Intel Xeon).", "r²SCAN relaxation, 128 runs (166 atoms): 150 to 1,558 s each on 16 vCPUs (AMD EPYC, Intel Xeon).", "HSE06 single point, 4 runs (166 atoms): 434 to 637 s each on 16 vCPUs (AMD EPYC)."]}